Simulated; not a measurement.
{"formula": "YVO4", "space_group": "Cmcm", "property": "point defect", "of": {"defect": "Mo on V's site"}, "method": {"name": "DD-RSH-CAM supercell at one k-point, with the atoms held where r²SCAN left them after a search in PBEsol, and corrected for its size", "program": "VASP 6.6.1, with our DFT code for the band gap and the permittivities, and pydefect 0.10.1 for the correction", "known_error": "Seventeen donors' levels were 0.19 eV from measured ones on average, but the six deeper than 0.1 eV were 0.4 off and the worst 1.7."}, "notes": ["Charges from +1 to −1 were calculated, in a supercell of 72 atoms whose images lie 9.7 Å apart. There, at one mean-value k-point, away from Γ, VASP relaxed eleven defect structures with PBEsol, and then, with r²SCAN, the best at each charge that the defect held. A relaxation stops, often at its first step in the second functional, once it is predicted to gain under 4 meV more in the first or 8 meV in the second, and that gain is counted. One that runs out of steps may have up to 50 meV left. The size correction (after Kumagai and Oba) uses a static permittivity of 9.8 to 16.8 by axis.", "Only the nearest neighbours are listed, so longer bonds may be left out.", "The remaining notes are on the crystal's structure and ground state.", "In our tests on thirteen oxides of pentavalent V, the gap in r²SCAN was from 13% narrower than the measured one to 30% wider, and more often wider."], "caution": "Some of these results are doubtful; see the notes after them.", "values": {"host_band_gap_eV": 6.8, "stable_charges": [1, 0, -1], "further_charges_may_be_stable": true, "transition_levels": [{"charges": "+1/0", "above_valence_band_eV": 5.1, "below_conduction_band_eV": 1.7}, {"charges": "0/-1", "above_valence_band_eV": 6.34, "below_conduction_band_eV": 0.47}]}, "structure": {"cell": {"a": 5.781, "b": 8.639, "c": 7.165}, "sites": [["Y", "4a", 0, 0, 0], ["V", "4c", 0, 0.3648, 0.25], ["O", "8f", 0, 0.2555, 0.0582], ["O", "8g", 0.2452, 0.9757, 0.25]], "relaxed_in": "r²SCAN", "starting_structure": "a calculated one from the Open Quantum Materials Database"}, "ground_state": {"method": "r²SCAN", "program": "our DFT code", "energy_above_hull_meV_per_atom": 97, "magnetic_order": "none"}, "notes_on_the_results": {"notes": ["VASP then ran DD-RSH-CAM on three of the defect's structures and on the perfect cell, with the atoms held. Those are the states that were stable in r²SCAN or might become so, with any other spin that lay lowest in PBEsol but that neither of the two could hold, and the hybrid hasn't tested any other charge. The valence-band top is the perfect cell's highest level, moved by r²SCAN's step from its k-point to the true top, and the gap of 6.8 eV is DD-RSH-CAM's by our DFT code. DD-RSH-CAM's share of exact exchange falls from 100% at short range to 28% at long range, which is the inverse of the crystal's electronic permittivity, and is half way between at 0.4 Å. Where a band edge is made of d levels whose shell isn't full, DD-RSH-CAM's gap can be far too wide: by 1 to 3 eV in the monoxides from MnO to NiO (Liu et al., 2020, J. Phys.: Condens. Matter 32, 015502). In our tests it is 0.7 eV too wide in TiO₂, whose shell is empty, and in LiCoO₂, whose cobalt has no moment, it is 6.5 eV where HSE06 gives 4.2.", "As the Fermi level rises through the gap, the defect's charge goes from +1 to 0, then −1. (+1/0) lies 5.10 eV above the valence-band top and 1.70 eV below the conduction-band bottom. (0/−1) lies 6.34 eV above the valence-band top and 0.47 eV below the conduction-band bottom.", "Counting from the valence-band top, the study from r²SCAN's energies, in HSE06's gap of 4.9 eV, has (+1/0) at 3.82 eV. That puts (+1/0) 1.06 eV below HSE06's conduction-band bottom. That study's energy at a charge of 0 isn't plain r²SCAN's, whose self-interaction tends to spread a carrier. The trapped electron's energy is taken from its orbital, as calculated in the same structure without that carrier. Not all of that study's levels are settled.", "At a charge of +1, it has 4 O at 1.73 to 1.80 Å, where V had 4 O at 1.67 to 1.76 Å. At a charge of 0, with one unpaired electron and 82% of the atoms' spin on one Mo, it has 4 O at 1.78 to 1.87 Å, where V had 4 O at 1.67 to 1.76 Å. At a charge of −1, it has 4 O at 1.83 to 1.87 Å, where V had 4 O at 1.67 to 1.76 Å.", "At a charge of −1, DD-RSH-CAM leaves a force of 1.4 eV/Å, net of any in the perfect cell, on an atom, so that state might gain up to some tenths of an eV by relaxing. With self-interaction taken out, the study in r²SCAN traps an electron 1.06 eV from the conduction-band bottom, at a charge of 0. Methods can differ by half an eV or more on such a carrier, even on one structure.", "Where Mo has a partly filled d or f shell, its levels are less sure, since its structures and spins come from semilocal functionals, and a hybrid too can misplace such a shell. At a charge of −1 the extra electrons spread widely from each of the search's usual starting structures that settled in PBEsol, whose conduction band lies too low. So four distorted starting structures were relaxed again at a k-point where that band lies 0.15 eV higher. The lowest structure that kept those electrons localised was relaxed in r²SCAN at the usual k-point, and kept them there too.", "No starting structure put a second electron into the first one's distortion, so a state with two may lie lower than any here, which would deepen its level or add one.", "In the study in r²SCAN, the last electron at a charge of −1 is bound hardly more deeply, if at all, than one that traps itself in the perfect crystal, which gains 0.65 eV with its self-interaction avoided. So it may belong or pass to the host, and that charge may not be stable.", "The remaining notes are on the crystal's structure and ground state.", "The crystal lies 97 meV per atom above another structure of this formula, a measured one (COD 9009764) in space group I4_1/amd."]}, "run_times": {"this_property": ["Our DFT code, r²SCAN DFPT permittivity and Born charges with their ground state (12 atoms, 48 k-points, further k-points of its own for the field's response): 10 s on 16 vCPUs (AMD EPYC).", "Our DFT code, RPA@r²SCAN dielectric matrix at one q-point with its ground state (12 atoms, 4 k-points, 746 empty bands, 150 eV screening cutoff): 8 s on 16 vCPUs (AMD EPYC).", "Our DFT code, DD-RSH-CAM single point (12 atoms, 32 k-points): 22 s on 16 vCPUs (AMD EPYC).", "Our DFT code, DD-RSH-CAM's screened stand-in single point with band energies (12 atoms, 32 k-points, bands at 1 k-point): 53 s on 16 vCPUs (Intel Xeon).", "Our DFT code, r²SCAN single point (12 atoms, 48 k-points): 8 s on 4 vCPUs (Intel Xeon).", "Our DFT code, HSE06 single point with band energies (12 atoms, 32 k-points, bands at 1 k-point): 20 s on 16 vCPUs (AMD EPYC).", "Our DFT code, r²SCAN single point with band energies (12 atoms, 120 k-points, bands at 4 k-points): 14 s on 4 vCPUs (Intel Xeon).", "Our DFT code, r²SCAN DFPT Γ-point phonons, permittivity and Born charges with their ground state (12 atoms, 48 k-points, further k-points of its own for the field's response): 18 s on 16 vCPUs (AMD EPYC).", "pydefect, finite-size charge corrections, 21 runs: 2 to 4 s each on 4 vCPUs, summing to 56 s.", "Its runs, timed or not, include those on the perfect crystal, and the semilocal search for the defect's structures."]}}